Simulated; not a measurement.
{"formula": "Pt5Ge", "space_group": "P-1", "property": "plasma frequency and Fermi velocity", "method": {"name": "r²SCAN", "program": "The DFT code and BoltzTraP2 26.3.1", "known_error": "In our tests on 28 metals, its plasma frequencies missed the measured ones by 13% in the median and were mostly too high, most of all in the magnets Fe and FeSn, at 1.7 and 2.6 times the measured."}, "notes": ["BoltzTraP2 interpolated the bands from 9602 irreducible k-points. The sums over the Fermi surface are at 300 K, without spin–orbit coupling. The plasma frequency is Drude's, unscreened. All electrons are taken to have one mean free path λ, which isn't calculated. Correlations that make electrons heavier are left out."], "caution": "The crystal's structure or ground state is in some doubt; see the notes after the results.", "structure": {"cell": {"a": 4.382, "b": 4.774, "c": 5.472, "alpha": 116.02, "beta": 97.06, "gamma": 108.95}, "sites": [["Pt", "1a", 0, 0, 0], ["Pt", "2i", 0.322, 0.6281, 0.684], ["Pt", "2i", 0.3296, 0.7113, 0.2095], ["Ge", "1b", 0, 0, 0.5]], "relaxed_in": "r²SCAN", "starting_structure": "a calculated one from the Alexandria database"}, "values": {"plasma_frequency_eV": 5.1, "rms_fermi_velocity_1e5_m_per_s": 4.46, "resistivity_times_mean_free_path_1e-16_ohm_m2": 9.48, "lowest_plasma_frequency_eV": 4.6, "highest_plasma_frequency_eV": 5.7, "resistivity_times_mean_free_path_along_best_axis_1e-16_ohm_m2": 8.11, "resistivity_times_mean_free_path_along_worst_axis_1e-16_ohm_m2": 10.9}, "ground_state": {"method": "r²SCAN", "program": "dft", "energy_above_hull_meV_per_atom": 75, "magnetic_order": "none"}, "notes_on_the_results": {"notes": ["The plasma frequency is 5.70 eV at 18° from the normal to the bc plane, 4.92 at 19° from [10−1] and 4.60 at 10° from b, with a root mean square of 5.10. On their own k-mesh, these sums have 0.77 states per eV and atom at the Fermi level.", "The resistivity times λ is 8.11 × 10⁻¹⁶ Ω m² at 17° from the normal to the bc plane, 9.87 at 17° from [10−1] and 10.9 along b, with a harmonic mean of 9.48.", "The remaining notes are on the crystal's structure and ground state.", "Another structure of this formula, one built by analogy with a form of Pd₅Ge, in space group C2/m, lies 59 meV per atom below the crystal."]}, "run_times": {"this_property": ["r²SCAN single point with band energies, 14 runs (6 atoms, 504 k-points): from 9 s (bands at 446 k-points) to 30 s (bands at 320 k-points) on 16 vCPUs, summing to 4.1 min.", "BoltzTraP2, band interpolation and Boltzmann transport, 2 runs (6 atoms, 6 bands): 7 s (446 irreducible k-points) and 11 s (1,171 irreducible k-points) on 4 vCPUs (AMD EPYC).", "BoltzTraP2, band interpolation and Boltzmann transport, 2 runs (6 atoms, 6 bands): 33 s (3,368 irreducible k-points) and 3.7 min (9,602 irreducible k-points) on 32 vCPUs (Intel Xeon).", "Together these used 3.4 vCPU-hours."]}}